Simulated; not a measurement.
{"formula": "CaMoO3", "space_group": "P2_1/c", "property": "relaxed structure and formation energy", "method": {"name": "r²SCAN+U (U = 2.7 eV on Mo)", "program": "our DFT code", "known_error": "On oxides and halides with a U in our tests, it missed measured formation enthalpies by 0.03 eV per atom and volumes by 1% on average. Its competing phases and elements may have used one too. Put on one zero, their energies agreed within 0.13 meV per atom in nine of ten, but about one magnetic run in fifty ended in another state."}, "notes": ["The hull is built from a list of measured and predicted phases of these elements, in the same method. Most of those were relaxed by a learned potential and then loosely by DFT, which in a few left the potential's cell as it was.", "The energies of the metals with a U, and of O₂, F₂ and Cl₂, each have a shift that is fitted to measured formation enthalpies.", "A label such as Mo1 counts that element's sites, in the structure's order.", "The formation energy is relative to fcc Ca, Mo's fitted energy and O₂'s fitted energy.", "In r²SCAN+U, our DFT code puts Mo₂O₃, of which our lists have no measured sample, 0.2 eV per Mo below a mixture of Mo and MoO₂, with the metal at its fitted energy. VASP, whose U acts on other orbitals, puts it 0.1 eV above. So the energy of a reaction in which trivalent Mo changes its valence is unsure by a few tenths of an eV per Mo, which can bear on the energy above the hull. The U also works against Mo–Mo bonds, and removes the pairs of MoO₂'s measured structure.", "The gap in r²SCAN+U may be too narrow, but a U on Mo or W can also open a gap in a crystal that is really a metal.", "r²SCAN+U can choose the wrong magnetic order, or give one to a crystal that really has none."], "caution": "Some of these results are doubtful; see the notes after them.", "structure": {"cell": {"a": 7.711, "b": 5.466, "c": 5.692, "beta": 89.97}, "sites": [["Ca", "4e", 0.2502, 0.0164, 0.4458], ["Mo", "2a", 0, 0, 0], ["Mo", "2b", 0.5, 0, 0], ["O", "4e", 0.0486, 0.2037, 0.6957], ["O", "4e", 0.2503, 0.5951, 0.5308], ["O", "4e", 0.4482, 0.1933, 0.709]], "relaxed_in": "r²SCAN+U (U = 2.7 eV on Mo)", "before_relaxation": {"source": "a calculated one from the Alexandria database", "space_group": "P2_1/c", "cell": {"a": 7.912, "b": 5.529, "c": 5.744, "beta": 90.63}, "sites": [["Ca", "4e", 0.2463, 0.011, 0.4496], ["Mo", "2a", 0, 0, 0], ["Mo", "2b", 0.5, 0, 0], ["O", "4e", 0.0487, 0.1976, 0.6906], ["O", "4e", 0.249, 0.5993, 0.543], ["O", "4e", 0.4439, 0.195, 0.7064]]}}, "values": {"formation_energy_eV_per_atom": -2.637, "energy_above_hull_meV_per_atom": 0, "band_gap_eV": 1.18, "gap_is_direct": false, "least_direct_gap_eV": 1.2, "density_g_per_cm3": 5.1, "volume_Å3_per_atom": 11.99, "magnetic_order": "antiferromagnetic", "kind_of_order_is_decided_in_this_method": true, "net_moment_μB_per_formula_unit": 0.0, "dimensions_of_bonding": 3, "is_polar": false, "nearest_neighbours_Å": {"Mo–O": 2.0, "Ca–O": 2.34}, "neighbours": {"Ca": "8 O at 2.34 to 2.74 Å [1 more O at 3.20 Å]", "Mo1": "6 O (2 at 2.00, 2 at 2.01 and 2 at 2.09 Å) [MoO₆ octahedron]", "Mo2": "6 O (2 at 2.00, 2 at 2.01 and 2 at 2.09 Å) [MoO₆ octahedron]", "O1": "2 Mo at 2.00 and 2.09 Å (149° apart) and 3 Ca (1 at 2.34, 1 at 2.60 and 1 at 2.72 Å)", "O2": "2 Mo at 2.00 and 2.01 Å (148° apart) and 2 Ca at 2.35 and 2.44 Å", "O3": "2 Mo at 2.01 and 2.09 Å (149° apart) and 3 Ca (1 at 2.35, 1 at 2.58 and 1 at 2.74 Å)"}, "shortest_distances_of_other_pairs_Å": {"Ca–Mo": 3.19, "Ca–Ca": 3.82, "Mo–Mo": 3.86}, "lowest_mixture_of_other_formulas": [{"formula": "Ca3Mo2O7", "space_group": "Cmc2_1", "share_of_atoms": 0.48, "formation_energy_eV_per_atom": -2.734, "structure_is_from": "the Materials Project"}, {"formula": "CaMo2O4", "space_group": "Pnma", "share_of_atoms": 0.28, "formation_energy_eV_per_atom": -2.387, "structure_is_from": "the Materials Project"}, {"formula": "CaMoO4", "space_group": "I4_1/a", "share_of_atoms": 0.24, "formation_energy_eV_per_atom": -2.662, "structure_is_from": "the Materials Project"}], "energy_above_that_mixture_meV_per_atom": -17}, "measured": ["Measured at an unlisted temperature, in space group Pnma: a = 5.582 Å, b = 7.780 Å and c = 5.451 Å (Journal of Solid State Chemistry 179, 1636, 2006; COD 1528660). The relaxed volume is 1.3% larger. The relaxed crystal is less symmetric than the measured one: its cell's shape differs by strains of up to 1.5%, and its atoms are displaced by up to 0.10 Å.", "Measurements find no magnetic order (quoted by Bakradze and Kuzmin, Materials, 2022).", "Measured on CaMoO3 (perovskite type, Pnma): density 5.171 g/cm³ (X-ray cell volume).", "Measured on CaMoO3 (Pnma): formation enthalpy -299.4 kcal/mol (298 K).", "Measured on CaMoO3 (Pnma): volume 11.84 Å³/atom (diffraction)."], "notes_on_the_results": {"notes": ["DFT reaches this structure both by itself and after a learned potential has taken the relaxation's first steps. No distortion of lower symmetry was looked for, except any that an order of spins or orbitals brings, so the crystal may be unstable against one.", "The crystal's structure is within 0.1 Å of space group Pnma.", "Through its 8 O, Ca shares faces with 2 Mo, edges with 4 Ca and 4 Mo, and corners with 6 Ca and 2 Mo. Through its 6 O, each Mo shares faces with 2 Ca, edges with 4 Ca, and corners with 2 Ca and 6 Mo (Mo–O–Mo 148 to 149°).", "Occupations of the d shells' natural orbitals, out of 1 for each spin, with U = 2.7 eV on Mo: Mo1, majority 0.97, 0.95, 0.37, 0.33, 0.31 and minority 0.33, 0.31, 0.25, 0.19, 0.17; Mo2, majority 0.97, 0.95, 0.38, 0.33, 0.31 and minority 0.33, 0.31, 0.24, 0.20, 0.17.", "The electrons with a U may settle in several states, and this is the lowest that a search found in this cell.", "The band gap is indirect, from the zone-boundary point k = (0.5, 0.5, 0.5) to the zone-boundary point k = (0, 0.5, 0.5). The least direct gap lies at the zone-boundary point k = (0, 0.5, 0.5). Here k is in the reciprocal axes of the conventional cell."]}, "run_times": {"relaxation_and_ground_state": ["The learned potential PET-MAD, first guess at the structure, which DFT may not use (20 atoms): 13 s on 4 vCPUs (AMD EPYC).", "Our DFT code, r²SCAN+U single point, 7 runs (20 atoms): from 17 s (24 k-points, spin-polarised, light settings) to 23 s (36 k-points, spin-polarised) on 4 vCPUs, summing to 2.2 min.", "Our DFT code, r²SCAN+U single point, 24 runs (spin-polarised): from 9 s (20 atoms, 72 k-points, light settings) to 37 s (40 atoms, 36 k-points, light settings) on 16 vCPUs (AMD EPYC), summing to 9.0 min.", "Our DFT code, r²SCAN+U search for the lowest filling of the orbitals, 3 runs (20 atoms, 12 k-points, spin-polarised, light settings): 19 s to 3.5 min each on 4 vCPUs, summing to 6.1 min.", "Our DFT code, r²SCAN+U relaxation, 5 runs (20 atoms, spin-polarised): from 16 s (36 k-points, 7 steps) to 40 s (90 k-points, 11 steps) on 16 vCPUs (AMD EPYC), summing to 2.3 min.", "Our DFT code, r²SCAN+U single point with band energies, 2 runs (20 atoms, 160 k-points, spin-polarised): 28 s (bands at 43 k-points) and 43 s (bands at 146 k-points) on 16 vCPUs (AMD EPYC).", "Together these used 3.9 vCPU-hours."]}}